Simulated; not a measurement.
{"material": "amorphous SiO₂/largely crystalline HfO₂ with an oxide layer of 75% La and 25% P", "family": "dipole layers between amorphous silica and largely crystalline hafnia", "design": {"dopant": "La", "codopant": "P", "share": 25}, "added_cations_1e14_per_cm2": {"La": 5.44, "P": 1.81}, "method": "Learned potentials made this structure. NEP89 quenched the two films, and PET-MAD relaxed them, and then, with every mass set to 25 u, melted the middle of the stack at 5000 K, held it at 3200 K for 4.5 ps, cooled it to 1400 K in 9 ps and then to 100 K, and relaxed it. r²SCAN at 500 eV (PAW, Γ point, dipole correction) then relaxed it for up to 12 steps, towards 0.12 eV/Å. Atoms tagged 0 stayed where the potentials put them, and those tagged 2 moved as one body. The undoped stacks' and crystalline oxides' values were calculated beforehand in the DFT code, with the same PAW files. A threshold shift is the vacuum step of a blank, which is the same stack with a layer of HfO₂, less this stack's. In trials with P alone, no chain of bonds joined the silica to the hafnia in 3 of 16 cells. The shift of such a cell is that of two separate faces with the oxide between them, and not of a bonded gate stack.", "check_against_measurements": "This method missed its check: for six elements, differences between mean shifts were 0.32 V off, where 0.25 was allowed and predicting no change gives 0.44. That supports a large change's direction, and not its size. The other quantities are unchecked. No measured shift was compared for P.", "limits": "There is no silicon channel, gate metal or fixed charge, and the layer was put at the interface by hand. The potentials have no explicit long-range electrostatics. PET-MAD's energies favour large dipoles more than r²SCAN's do, so it probably exaggerates differences between layers. The slab's free faces can set its gap. The melt's height is fixed by an assumed volume for each oxide, which the added thickness mostly repeats.", "note": "This is one small glass. Its step scatters from glass to glass by 0.6 to 1.2 V, depending on the layer, so only the mean of many is a prediction. A state's shares are as the DFT code divides it among the atoms, and another division would give other shares.", "zero_of_the_shifts": "The blank only adds HfO₂ to HfO₂, which should shift nothing, yet its vacuum step lies 0.26 ± 0.05 V from that of the stack with no layer, for an unknown cause. So the zero of these shifts is unsure by about that much, and those from the blank were mostly more negative than the measured ones.", "threshold_shift_of_all_cells_V": {"mean": -0.515, "standard_error": 0.074, "cells": 128, "mean_from_the_stack_with_no_layer": -0.25}, "r2SCAN": {"vacuum_step_hafnia_less_silica_eV": -2.747, "slab_gap_eV": 2.731, "highest_filled_state_shares": {"Si": 0.04, "O": 0.95, "Hf": 0.0, "La": 0.01, "P": 0.0}, "lowest_empty_state_shares": {"Si": 0.0, "O": 0.42, "Hf": 0.56, "La": 0.01, "P": 0.01}, "threshold_shift_V": 0.881, "largest_force_left_eV_per_angstrom": 0.278, "dopants": {"La": {"effective_coordination_number": 4.75, "oxygen_bond_angstrom": 2.382, "share_of_its_oxygens_on_Si": 0.44, "share_of_its_oxygens_on_Hf": 0.63}, "P": {"effective_coordination_number": 3.99, "oxygen_bond_angstrom": 1.536, "share_of_its_oxygens_on_Si": 0.25, "share_of_its_oxygens_on_Hf": 0.75}}, "Si_O_Si_bridges": 41, "oxygens_on_one_Si": 14, "O_O_bonds": 0}, "structure_from_the_learned_potentials": {"cell_angstrom": [10.5, 10.5, 30.0], "elements": "Si O O O O Si O Si O O O O O O O O Si O O O O Si Si O Si Si Si Si O O O O O O O O O Si O O O Si Si O O O Si O Si Si Si Si O O Si O O O O O O O Si Si O O Si Si O Si O O O O O O O Hf O O O O O O Hf Hf Hf Hf Hf Hf Hf O O Hf Hf Hf Hf Hf Hf Hf Hf Hf Hf O O O O O Hf O O O Hf O O Hf O O O O O O O O O O O O O Hf O O Hf O O O O O Hf O O O O O O La O La O O O O La O P La O La O O O O La O P O", "tags": "0000011001100101111111111000100010000001101111100111010010010100111111102211121211121211122221211111122122122111212211122212221222112222111221121111111111111111111111", "positions_angstrom": [[9.438, 1.567, 7.468], [3.667, 6.087, 7.627], [10.252, 8.343, 5.847], [7.912, 2.169, 7.621], [0.241, 3.894, 8.749], [9.987, 8.599, 12.518], [10.204, 3.871, 15.487], [0.986, 3.529, 7.376], [6.335, 0.138, 7.382], [6.642, 5.519, 11.735], [4.537, 3.133, 11.105], [3.45, 8.221, 9.151], [4.907, 9.695, 5.491], [0.42, 4.712, 13.305], [9.073, 8.654, 8.347], [2.227, 6.996, 14.914], [2.324, 7.511, 13.41], [3.599, 8.531, 13.433], [8.934, 4.262, 10.803], [0.329, 1.972, 13.808], [9.542, 10.092, 13.094], [6.274, 6.822, 10.869], [4.507, 0.997, 13.736], [1.061, 8.458, 13.013], [10.032, 4.892, 9.82], [6.342, 1.71, 7.738], [2.511, 9.424, 8.561], [1.383, 8.343, 6.051], [9.119, 7.408, 13.166], [2.467, 2.821, 7.498], [5.47, 8.047, 7.431], [5.261, 2.635, 6.921], [3.344, 1.323, 12.646], [9.355, 0.16, 6.687], [1.267, 4.969, 6.702], [10.402, 2.577, 6.612], [9.43, 6.233, 9.087], [3.481, 10.419, 5.902], [10.253, 1.352, 8.862], [1.662, 10.165, 9.69], [5.328, 6.451, 9.604], [2.72, 5.62, 6.381], [0.863, 3.425, 14.312], [5.528, 2.323, 13.77], [6.086, 1.849, 9.304], [5.545, 7.939, 11.804], [1.534, 5.031, 12.097], [7.583, 8.795, 6.102], [6.082, 9.27, 6.567], [3.16, 2.49, 11.481], [5.179, 8.716, 13.136], [9.039, 7.72, 9.657], [2.229, 6.995, 5.617], [0.082, 1.075, 11.358], [9.071, 9.065, 6.758], [2.196, 9.582, 5.332], [2.221, 3.68, 15.086], [1.453, 8.596, 7.657], [3.56, 4.339, 5.714], [7.551, 7.605, 10.264], [3.37, 10.364, 7.543], [9.922, 8.401, 10.872], [4.518, 7.212, 8.44], [3.714, 2.834, 6.401], [7.714, 0.422, 18.223], [2.132, 0.723, 20.518], [9.764, 1.207, 12.741], [6.498, 2.669, 15.022], [2.254, 3.62, 12.236], [0.903, 1.072, 9.994], [2.184, 2.046, 10.242], [3.457, 1.497, 5.471], [0.151, 9.835, 22.641], [3.655, 2.061, 22.85], [8.932, 8.715, 20.929], [9.082, 4.804, 17.469], [5.36, 5.89, 20.484], [7.154, 0.588, 24.23], [5.452, 3.422, 21.056], [7.15, 9.834, 22.643], [8.753, 5.852, 20.683], [5.367, 8.702, 21.114], [5.362, 0.483, 19.879], [5.402, 6.995, 24.661], [7.032, 4.719, 20.447], [3.653, 0.587, 24.229], [8.607, 0.242, 16.412], [8.55, 1.982, 19.256], [5.247, 7.103, 18.791], [1.902, 8.426, 23.126], [8.903, 3.179, 23.146], [8.901, 4.553, 24.615], [1.904, 1.738, 24.665], [1.912, 7.639, 19.22], [5.403, 8.425, 23.126], [0.044, 10.189, 20.552], [1.944, 2.054, 19.019], [6.774, 4.738, 17.032], [7.025, 9.779, 20.465], [3.8, 4.455, 20.445], [3.756, 9.931, 20.572], [7.152, 5.845, 24.24], [3.652, 5.846, 24.24], [7.086, 3.382, 18.786], [8.902, 6.994, 24.661], [5.401, 9.8, 24.593], [0.807, 3.639, 17.796], [1.9, 4.553, 24.614], [5.403, 3.177, 23.146], [8.582, 0.651, 20.722], [7.237, 6.562, 15.985], [6.862, 8.409, 19.049], [0.152, 5.844, 24.239], [7.057, 5.92, 18.687], [3.65, 4.585, 22.661], [0.153, 0.588, 24.229], [0.003, 1.439, 19.321], [5.43, 8.214, 16.775], [1.887, 7.619, 17.273], [0.151, 4.586, 22.659], [5.402, 4.553, 24.614], [7.153, 4.587, 22.66], [1.925, 8.683, 21.022], [0.153, 2.064, 22.85], [8.905, 9.798, 24.594], [1.901, 6.994, 24.659], [3.772, 8.647, 19.017], [3.652, 7.309, 22.844], [0.151, 7.308, 22.842], [8.903, 8.424, 23.126], [7.727, 8.968, 16.043], [8.928, 3.346, 20.835], [1.904, 3.177, 23.146], [8.903, 1.737, 24.668], [7.152, 7.308, 22.843], [7.154, 2.063, 22.851], [2.734, 0.759, 17.767], [9.226, 2.33, 17.19], [10.432, 4.751, 20.655], [5.405, 1.738, 24.668], [1.903, 9.8, 24.594], [1.798, 3.667, 20.806], [0.54, 6.172, 19.467], [3.648, 9.834, 22.641], [5.449, 10.3, 13.095], [5.025, 1.159, 17.573], [0.777, 5.417, 10.755], [2.037, 9.567, 16.018], [0.275, 9.011, 18.993], [6.092, 8.039, 14.349], [7.35, 4.051, 14.984], [2.519, 6.267, 12.404], [2.721, 5.436, 16.564], [10.461, 10.305, 16.146], [9.981, 3.669, 16.993], [6.753, 2.925, 11.061], [3.65, 3.146, 18.895], [8.477, 5.276, 13.126], [4.033, 0.571, 15.225], [5.623, 3.07, 16.385], [8.421, 2.061, 12.678], [3.225, 6.033, 19.222], [8.96, 7.358, 18.853], [4.986, 5.632, 17.282], [6.587, 7.946, 15.824], [7.287, 1.318, 15.422]]}, "structure_after_r2SCAN": {"cell_angstrom": [10.5, 10.5, 30.0], "elements": "Si O O O O Si O Si O O O O O O O O Si O O O O Si Si O Si Si Si Si O O O O O O O O O Si O O O Si Si O O O Si O Si Si Si Si O O Si O O O O O O O Si Si O O Si Si O Si O O O O O O O Hf O O O O O O Hf Hf Hf Hf Hf Hf Hf O O Hf Hf Hf Hf Hf Hf Hf Hf Hf Hf O O O O O Hf O O O Hf O O Hf O O O O O O O O O O O O O Hf O O Hf O O O O O Hf O O O O O O La O La O O O O La O P La O La O O O O La O P O", "tags": "0000011001100101111111111000100010000001101111100111010010010100111111102211121211121211122221211111122122122111212211122212221222112222111221121111111111111111111111", "positions_angstrom": [[9.438, 1.567, 7.468], [3.667, 6.087, 7.627], [10.252, 8.343, 5.847], [7.912, 2.169, 7.621], [0.241, 3.894, 8.749], [9.725, 8.562, 12.513], [9.703, 3.75, 15.529], [0.986, 3.529, 7.376], [6.335, 0.138, 7.382], [6.499, 5.577, 11.753], [4.359, 3.112, 11.018], [3.45, 8.221, 9.151], [4.907, 9.695, 5.491], [0.175, 4.494, 13.414], [9.073, 8.654, 8.347], [2.299, 7.449, 14.975], [2.099, 7.655, 13.393], [3.285, 8.567, 12.822], [8.758, 4.242, 10.685], [0.012, 1.781, 13.878], [9.167, 10.037, 12.991], [6.241, 6.868, 10.831], [4.142, 0.94, 13.664], [0.737, 8.527, 13.212], [9.947, 4.85, 9.798], [6.342, 1.71, 7.738], [2.511, 9.424, 8.561], [1.383, 8.343, 6.051], [8.894, 7.337, 13.137], [2.467, 2.821, 7.498], [5.47, 8.047, 7.431], [5.261, 2.635, 6.921], [3.068, 1.21, 12.485], [9.355, 0.16, 6.687], [1.267, 4.969, 6.702], [10.402, 2.577, 6.612], [9.43, 6.233, 9.087], [3.481, 10.419, 5.902], [10.253, 1.352, 8.862], [1.683, 10.185, 9.702], [5.313, 6.426, 9.588], [2.72, 5.62, 6.381], [0.436, 3.214, 14.466], [5.066, 2.327, 13.649], [6.037, 1.784, 9.294], [5.568, 8.079, 11.669], [1.31, 4.905, 12.244], [7.583, 8.795, 6.102], [6.082, 9.27, 6.567], [2.989, 2.499, 11.449], [4.883, 8.718, 12.945], [9.028, 7.705, 9.635], [2.229, 6.995, 5.617], [-0.014, 0.949, 11.385], [9.071, 9.065, 6.758], [2.196, 9.582, 5.332], [1.732, 3.435, 15.342], [1.453, 8.596, 7.657], [3.56, 4.339, 5.714], [7.54, 7.578, 10.218], [3.37, 10.364, 7.543], [9.879, 8.353, 10.89], [4.518, 7.212, 8.44], [3.714, 2.834, 6.401], [6.804, 0.415, 18.044], [1.28, 0.592, 20.404], [9.517, 1.123, 12.664], [6.088, 2.666, 14.842], [2.207, 3.614, 12.357], [0.828, 1.032, 10.022], [1.964, 2.156, 10.242], [3.457, 1.497, 5.471], [-0.718, 9.698, 22.454], [2.787, 1.924, 22.662], [8.095, 8.578, 20.759], [8.346, 4.813, 17.316], [4.501, 5.773, 20.315], [6.285, 0.452, 24.042], [4.584, 3.305, 20.871], [6.281, 9.698, 22.455], [7.948, 5.668, 20.513], [4.486, 8.534, 20.898], [4.493, 0.35, 19.744], [4.533, 6.859, 24.473], [6.198, 4.616, 20.295], [2.785, 0.45, 24.041], [7.87, 0.198, 16.296], [7.705, 1.867, 19.132], [4.477, 7.024, 18.634], [1.033, 8.289, 22.938], [8.034, 3.042, 22.958], [8.032, 4.416, 24.427], [1.035, 1.602, 24.478], [1.072, 7.502, 18.993], [4.534, 8.289, 22.938], [-0.81, 10.044, 20.382], [1.092, 1.935, 18.93], [6.121, 4.693, 16.889], [6.153, 9.681, 20.285], [2.966, 4.354, 20.254], [2.885, 9.779, 20.367], [6.283, 5.708, 24.052], [2.783, 5.709, 24.052], [6.309, 3.327, 18.656], [8.033, 6.858, 24.473], [4.532, 9.663, 24.405], [-0.099, 3.614, 18.012], [1.031, 4.416, 24.427], [4.535, 3.04, 22.959], [7.718, 0.507, 20.569], [6.626, 6.551, 15.994], [6.079, 8.322, 18.884], [-0.717, 5.708, 24.051], [6.259, 5.846, 18.59], [2.782, 4.448, 22.473], [-0.716, 0.452, 24.041], [-0.847, 1.276, 19.18], [4.702, 8.082, 16.666], [0.755, 7.338, 17.061], [-0.718, 4.45, 22.471], [4.533, 4.417, 24.426], [6.284, 4.45, 22.472], [1.088, 8.529, 20.829], [-0.716, 1.927, 22.662], [8.036, 9.661, 24.406], [1.032, 6.858, 24.471], [2.888, 8.541, 18.743], [2.784, 7.172, 22.656], [-0.717, 7.172, 22.654], [8.034, 8.287, 22.938], [6.958, 8.967, 15.918], [8.053, 3.186, 20.724], [1.036, 3.041, 22.958], [8.035, 1.601, 24.48], [6.283, 7.171, 22.655], [6.286, 1.926, 22.664], [1.901, 0.668, 17.667], [8.438, 2.319, 17.123], [9.619, 4.546, 20.45], [4.536, 1.601, 24.48], [1.035, 9.663, 24.406], [0.989, 3.5, 20.68], [-0.241, 6.114, 19.537], [2.779, 9.697, 22.453], [5.191, 10.277, 13.158], [4.169, 1.258, 17.449], [0.594, 5.306, 10.893], [1.262, 9.503, 15.975], [-0.545, 8.911, 18.809], [5.424, 7.86, 14.26], [6.851, 4.094, 14.832], [2.125, 6.198, 12.721], [2.129, 5.522, 16.34], [9.712, 10.269, 16.105], [9.237, 3.623, 16.988], [6.586, 2.98, 10.964], [2.826, 3.015, 18.74], [8.276, 5.197, 13.082], [3.576, 0.56, 15.139], [5.208, 2.94, 16.22], [8.262, 2.089, 12.523], [2.42, 5.918, 18.933], [8.18, 7.224, 18.707], [4.302, 5.508, 17.117], [5.887, 7.871, 15.74], [6.996, 1.355, 15.032]]}, "run_times": ["melt and quench of 2 cells with the learned potential PET-MAD, 64 runs (166 atoms): 2,518 to 6,995 s each on 4 vCPUs (AMD EPYC, Intel Xeon).", "r²SCAN relaxation, 128 runs (166 atoms): 120 to 967 s each on 16 vCPUs (AMD EPYC, Intel Xeon).", "HSE06 single point, 4 runs (166 atoms): 465 to 1,938 s each on 16 vCPUs (AMD EPYC, Intel Xeon)."]}